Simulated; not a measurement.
{"property": "hyperfine couplings of a paramagnetic defect, as ESR and ENDOR would see them", "host": "α-Al₂O₃", "formula": "Al2O3", "defect": "Hf on a site of Al next to Hf on a site of Al", "symbol": "Hf_Al–Hf_Al", "charge": 1, "spin_S": "1/2", "method": "Every coupling is calculated by DFT, and not measured, in the plane-wave PAW program VASP 6.6.1 (a patched build), with the tensors as in Szász, Hornos, Marsman and Gali (Phys. Rev. B 88, 075202). Each is under its method's name: the screened hybrid HSE06; DD-PBE0, an unscreened hybrid with a share of 1/ε∞ = 0.322 of exact exchange (with ε∞ from r²SCAN in our DFT code); the meta-GGA r²SCAN; or the GGA PBEsol. With less exact exchange a trapped carrier tends to spread further. The cell has 190 sites, on r²SCAN's lattice from our DFT code, with the Γ point alone, a cutoff of 400 eV and the PAW files Al_GW, Hf_sv and O. The starting structure and the spin came from an earlier search over sites, shapes and spins, in r²SCAN and HSE06 in our DFT code. HSE06 relaxed it at that spin, aiming at forces under 0.05 eV/Å. Each method was then made self-consistent at that one structure and spin, from HSE06's orbitals. The contact term includes VASP's perturbative term for the core's polarisation at O, which VASP finds with a GGA's potential in every method. It leaves out the frozen core's polarisation at Al and Hf. No quadrupole coupling is given for Hf, as the field gradient there depends too much on the PAW file or on spin–orbit coupling. The calculation is scalar-relativistic, with no spin–orbit coupling, and so has no g shift and no orbital term. It has no vibrations either. Nuclear spins, moments and abundances are from EasySpin's table, after Stone (IAEA INDC(NDS)-0658 and 0650).", "lab_check": "Couplings of a host's own d metal, or of a guest like it, with spin in its d shell are hardly checked, and may be as poor as those of other transition metals. For transition-metal guests' own nuclei, the method missed its check against 28 measured couplings: HSE06's median error in a coupling's size was 39%, with 8 within 30%. DD-PBE0's was 39%, r²SCAN's 51% and PBEsol's 48%. Even the 16 d³ and d⁵ ions of V to Fe, which have little orbital moment, were all too small in size in HSE06, by 30 to 57%. The 5 d⁷ and d⁸ ions of Co, Ni and Cu, whose orbital term is left out, were all too large, by 15 to 216%. For nuclei other than transition-metal guests' own, the method passed its check against 73 measured couplings of 45 centres: HSE06's median error in a coupling's size was 7%, with 65 within 30%. DD-PBE0's was 7%, r²SCAN's 10% and PBEsol's 19%. HSE06's median error in 16 measured quadrupole couplings' sizes was 8%, and 58 of 71 centres had the point group of their source's model. Signs weren't checked, and many of the measured values were read from abstracts or from others' tables. Another 8 measured centres have no finished calculation.", "known_error": "In tests in HSE06 on a few centres, the largest coupling of the atom with the most spin changed by up to 7% in a cell twice as large (5 centres, in SiC, AlN, Si₃N₄ and HfO₂), by up to 3% with a higher cutoff and finer grids (9 centres), and by under 1% when relaxed further (10). In the first two of those tests, weaker couplings changed by up to 11% and 6%. All of those were at the Γ point. For five more centres in smaller cells of InGaZnO₄, In₂O₃ and ZnO, three of them at a mean-value point, the higher cutoff and finer grids changed none by over 4%. In narrower gaps the spin reaches further, and the errors are larger: for Se⁺ in Si, in PBEsol, 512 sites on a mesh changed the nearest Si's coupling by about 20%, and a weaker one by over a factor of two. Each PAW file was tested on a few small radicals or free ions, against all-electron X2C in PySCF in the same functional, with the coupling's operator by our own code. Each isotope below has VASP's error in a for the worst test with s-like spin, and for the worst with pure p or d spin, whose a comes from polarisation alone, where there was such a test. Those errors are percentages of the all-electron HSE06 value, and a positive one lies on the side away from zero. With p or d spin, much of r²SCAN's and PBEsol's difference from HSE06 in a is this error in the core's treatment, so b and the atoms' spins compare the functionals more fairly. The field gradients weren't tested in that way. Quadrupole couplings of B, Zn, Ga, Ge and In may be somewhat off. Searching 61 defects again, with three times the random moves, found a lower state at 7 of their 183 stable charges (4%).", "definitions": "Couplings are for H = S·A·I, with the state's whole spin S, and include the sign of the isotope's magnetic moment. The isotropic part a is the contact term. The axial part b is half of the dipolar principal value of largest size, so an axial tensor has a + 2b along its axis and a − b across it. At g = 2, 28.0 MHz splits a line by 1 mT. Vzz is the electric field gradient's principal value of largest size, and η is |Vxx − Vyy|/|Vzz|. In the methods other than HSE06, b and Vzz are from the principal values whose axes lie nearest to HSE06's. An atom's spin is the net spin, in electrons, of all the space that is nearer to it than to any other atom, so a vacancy's is shared among its neighbours. The parts by angular momentum are those within its PAW sphere, which misses much of a diffuse orbital and can take in some of a neighbour's. Places are in Å from the defect's middle. They and the axes are in the Cartesian frame of the primitive cell below. A small v is a vacancy.", "notes": ["Spin lies in the d shell of Hf. Except in high-spin d⁵ and octahedral d³, the missing orbital term can change its couplings by up to a factor of three, or even their sign.", "The quadrupole coupling of Al may be somewhat too small, through its PAW file."], "structure_in_HSE06": {"in_words": "One Hf lies on a 6-fold site of Al, with 6 O at 2.01 to 2.15 Å. One Hf lies on a 6-fold site of Al, with 6 O at 2.01 to 2.15 Å. Those two atoms are 2.73 Å apart.", "atoms_as_element_x_y_z_spin": ["Hf 0.00 0.00 1.37 0.34", "Hf 0.00 0.00 -1.37 0.34", "O 1.82 -0.12 2.20 0.02", "O -1.01 -1.52 2.20 0.02", "O 1.82 0.12 -2.20 0.02", "O -0.81 1.64 2.20 0.02", "O -1.01 1.52 -2.20 0.02", "O -0.81 -1.64 -2.20 0.02", "O 0.83 1.44 0.00 0.05", "O -1.66 0.00 0.00 0.05", "O 0.83 -1.44 0.00 0.05"]}, "spin_on_all_atoms_by_element": {"HSE06": {"Al": 0.02, "Hf": 0.67, "O": 0.31}, "DD-PBE0": {"Al": 0.02, "Hf": 0.68, "O": 0.3}, "r²SCAN": {"Al": 0.02, "Hf": 0.67, "O": 0.31}, "PBEsol": {"Al": 0.03, "Hf": 0.65, "O": 0.33}}, "isotopes": {"¹⁷⁷Hf": {"I": "7/2", "γ/2π_MHz/T": 1.728, "Q_barn": 3.37, "natural_abundance_percent": 18.6, "tests_on_radicals": {"with pure d spin": "none", "with s-like spin": {"all_electron_a_in_HSE06_MHz": 511, "VASP's_error_percent": {"HSE06": 10, "r²SCAN": 10, "PBEsol": 12}}, "VASP's_error_in_b_in_HSE06_percent": -7}}, "¹⁷O": {"I": "5/2", "γ/2π_MHz/T": -5.774, "Q_barn": -0.0256, "natural_abundance_percent": 0.038, "tests_on_radicals": {"with s-like spin": {"all_electron_a_in_HSE06_MHz": -275, "VASP's_error_percent": {"HSE06": 3, "r²SCAN": 15, "PBEsol": 6}}, "with pure p spin": {"all_electron_a_in_HSE06_MHz": -58.8, "VASP's_error_percent": {"HSE06": 5, "r²SCAN": 69, "PBEsol": 19}}, "VASP's_error_in_b_in_HSE06_percent": 2}}, "²⁷Al": {"I": "5/2", "γ/2π_MHz/T": 11.103, "Q_barn": 0.1466, "natural_abundance_percent": 100.0, "tests_on_radicals": {"with s-like spin": {"all_electron_a_in_HSE06_MHz": 640, "VASP's_error_percent": {"HSE06": -1, "r²SCAN": -5, "PBEsol": 0}}, "with pure p spin": {"all_electron_a_in_HSE06_MHz": -118, "VASP's_error_percent": {"HSE06": 4, "r²SCAN": 11, "PBEsol": -4}}, "VASP's_error_in_b_in_HSE06_percent": 0}}}, "about_the_shells": "No symmetry was imposed on the runs. The approximate point group has those of the crystal's operations that keep the nearby atoms within 0.07 Å (0.2 Å in a flexible network, if its bonds match), and the main spins and their couplings within 15%, in HSE06 or on a mesh if one was run. Spins and tensors are averaged over it, since the supercell and its k-point often have less symmetry than the defect. Where they split like nuclei by more than that, the group found is too low. A shell is the nuclei of one element that lie about as far from the defect's middle and whose principal values match within about 5% of the largest, by symmetry or by chance. Its values are their mean, and its place, neighbours and axis are those of one of them. Only the defect's own atoms, those with the most spin and the most strongly coupled are given, and none that lies nearly as close to the defect's image in the next cell. The values are for one frozen structure, whose spin can be gathered on fewer atoms than ESR finds. A real centre that hops or tunnels between like distortions shows their average, and one on another of the host's sites may differ.", "approximate_point_group": "D3", "shells": [{"nucleus": "¹⁷⁷Hf", "count": 2, "role": "the defect's own and the one with the most spin in HSE06", "place_Å": "0.00 0.00 1.37", "neighbours": "6 O at 2.01 to 2.15 Å", "spin_on_each_atom": {"HSE06": 0.337, "DD-PBE0": 0.339, "r²SCAN": 0.335, "PBEsol": 0.323}, "spin_in_its_sphere_in_HSE06": {"s": 0.003, "p": 0.002, "d": 0.32}, "isotropic_a_MHz": {"HSE06": 20.0, "DD-PBE0": 17.0, "r²SCAN": 21.3}, "axial_b_MHz": {"HSE06": 5.25, "DD-PBE0": 4.87, "r²SCAN": 3.75, "PBEsol": 7.39}, "principal_values_in_HSE06_MHz": [30.5, 14.8, 14.8], "axis_of_b_in_HSE06": "0.00 0.00 1.00"}, {"nucleus": "¹⁷O", "count": 3, "place_Å": "-1.66 0.00 0.00", "from_the_nearest_atom_with_the_most_spin_Å": 2.15, "neighbours": "2 Al at 1.87 Å and 2 Hf at 2.15 Å", "spin_on_each_atom": {"HSE06": 0.055, "DD-PBE0": 0.055, "r²SCAN": 0.055, "PBEsol": 0.055}, "spin_in_its_sphere_in_HSE06": {"s": 0.001, "p": 0.016}, "isotropic_a_MHz": {"HSE06": -10.3, "DD-PBE0": -10.7, "r²SCAN": -15.2, "PBEsol": -8.72}, "core's_part_of_a_in_HSE06_MHz": 3.0, "axial_b_MHz": {"HSE06": -5.32, "DD-PBE0": -5.37, "r²SCAN": -5.7, "PBEsol": -5.15}, "principal_values_in_HSE06_MHz": [-21.0, -5.25, -4.79], "axis_of_b_in_HSE06": "1.00 0.00 0.00", "quadrupole_coupling_eQVzz/h_MHz": {"HSE06": -2.83, "DD-PBE0": -2.84, "r²SCAN": -2.76, "PBEsol": -2.66}, "η_in_HSE06": 0.69}, {"nucleus": "¹⁷O", "count": 6, "place_Å": "-0.81 1.64 2.20", "from_the_nearest_atom_with_the_most_spin_Å": 2.01, "neighbours": "3 Al at 1.85 to 2.00 Å and 1 Hf at 2.01 Å", "spin_on_each_atom": {"HSE06": 0.018, "DD-PBE0": 0.018, "r²SCAN": 0.018, "PBEsol": 0.02}, "spin_in_its_sphere_in_HSE06": {"p": 0.005}, "isotropic_a_MHz": {"HSE06": -0.94, "DD-PBE0": -1.09, "r²SCAN": -2.25, "PBEsol": -0.34}, "core's_part_of_a_in_HSE06_MHz": 0.94, "axial_b_MHz": {"HSE06": -1.99, "DD-PBE0": -1.97, "r²SCAN": -1.95, "PBEsol": -2.1}, "principal_values_in_HSE06_MHz": [-4.92, 1.14, 0.96], "axis_of_b_in_HSE06": "0.05 -0.09 0.99", "quadrupole_coupling_eQVzz/h_MHz": {"HSE06": 2.36, "DD-PBE0": 2.36, "r²SCAN": 2.32, "PBEsol": 2.29}, "η_in_HSE06": 0.91}, {"nucleus": "²⁷Al", "count": 6, "place_Å": "-2.49 1.44 -0.85", "from_the_nearest_atom_with_the_most_spin_Å": 2.92, "neighbours": "6 O at 1.81 to 2.00 Å", "spin_on_each_atom": {"HSE06": 0.002, "DD-PBE0": 0.002, "r²SCAN": 0.002, "PBEsol": 0.002}, "spin_in_its_sphere_in_HSE06": {"d": 0.001}, "isotropic_a_MHz": {"HSE06": 3.99, "DD-PBE0": 3.64, "r²SCAN": 4.12, "PBEsol": 5.7}, "axial_b_MHz": {"HSE06": 0.39, "DD-PBE0": 0.39, "r²SCAN": 0.39, "PBEsol": 0.38}, "principal_values_in_HSE06_MHz": [4.77, 3.69, 3.5], "axis_of_b_in_HSE06": "0.79 -0.57 0.24", "quadrupole_coupling_eQVzz/h_MHz": {"HSE06": 2.48, "DD-PBE0": 2.51, "r²SCAN": 2.36, "PBEsol": 2.35}, "η_in_HSE06": 0.71}, {"nucleus": "²⁷Al", "count": 6, "place_Å": "-2.40 1.40 -3.52", "from_the_nearest_atom_with_the_most_spin_Å": 3.51, "neighbours": "6 O at 1.83 to 2.00 Å", "spin_on_each_atom": {"HSE06": 0.001, "DD-PBE0": 0.001, "r²SCAN": 0.001, "PBEsol": 0.001}, "isotropic_a_MHz": {"HSE06": 2.14, "DD-PBE0": 2.06, "r²SCAN": 2.05, "PBEsol": 2.35}, "axial_b_MHz": {"HSE06": 0.37, "DD-PBE0": 0.36, "r²SCAN": 0.37, "PBEsol": 0.39}, "principal_values_in_HSE06_MHz": [2.88, 1.78, 1.76], "axis_of_b_in_HSE06": "0.78 -0.18 0.60", "quadrupole_coupling_eQVzz/h_MHz": {"HSE06": -3.5, "DD-PBE0": -3.54, "r²SCAN": -3.34, "PBEsol": -3.34}, "η_in_HSE06": 0.8}, {"nucleus": "¹⁷O", "count": 6, "place_Å": "-4.08 1.28 0.01", "from_the_nearest_atom_with_the_most_spin_Å": 4.49, "neighbours": "4 Al at 1.81 to 1.98 Å", "spin_on_each_atom": {"HSE06": 0.001, "DD-PBE0": 0.001, "r²SCAN": 0.001, "PBEsol": 0.002}, "spin_in_its_sphere_in_HSE06": {"p": 0.001}, "isotropic_a_MHz": {"HSE06": -1.12, "DD-PBE0": -1.08, "r²SCAN": -1.29, "PBEsol": -1.42}, "core's_part_of_a_in_HSE06_MHz": 0.1, "axial_b_MHz": {"HSE06": -0.25, "DD-PBE0": -0.25, "r²SCAN": -0.27, "PBEsol": -0.27}, "principal_values_in_HSE06_MHz": [-1.62, -0.89, -0.86], "axis_of_b_in_HSE06": "0.93 -0.37 0.04", "quadrupole_coupling_eQVzz/h_MHz": {"HSE06": 2.56, "DD-PBE0": 2.56, "r²SCAN": 2.45, "PBEsol": 2.4}, "η_in_HSE06": 0.34}, {"nucleus": "¹⁷O", "count": 3, "place_Å": "-1.66 2.87 0.00", "from_the_nearest_atom_with_the_most_spin_Å": 3.59, "neighbours": "4 Al at 1.87 to 1.98 Å", "spin_on_each_atom": {"HSE06": 0.0, "DD-PBE0": 0.0, "r²SCAN": 0.0, "PBEsol": 0.0}, "isotropic_a_MHz": {"HSE06": -1.14, "DD-PBE0": -1.04, "r²SCAN": -1.15, "PBEsol": -1.73}, "core's_part_of_a_in_HSE06_MHz": -0.06, "axial_b_MHz": {"HSE06": -0.21, "DD-PBE0": -0.2, "r²SCAN": -0.19, "PBEsol": -0.21}, "principal_values_in_HSE06_MHz": [-1.56, -0.96, -0.91], "axis_of_b_in_HSE06": "-0.50 0.87 0.00", "quadrupole_coupling_eQVzz/h_MHz": {"HSE06": 2.34, "DD-PBE0": 2.35, "r²SCAN": 2.23, "PBEsol": 2.19}, "η_in_HSE06": 0.76}, {"nucleus": "²⁷Al", "count": 6, "place_Å": "-2.44 1.39 3.05", "from_the_nearest_atom_with_the_most_spin_Å": 3.27, "neighbours": "6 O at 1.84 to 1.97 Å", "spin_on_each_atom": {"HSE06": 0.0, "DD-PBE0": 0.0, "r²SCAN": 0.0, "PBEsol": 0.0}, "isotropic_a_MHz": {"HSE06": 0.67, "DD-PBE0": 0.66, "r²SCAN": 0.61, "PBEsol": 0.6}, "axial_b_MHz": {"HSE06": 0.3, "DD-PBE0": 0.3, "r²SCAN": 0.29, "PBEsol": 0.29}, "principal_values_in_HSE06_MHz": [1.26, 0.45, 0.29], "axis_of_b_in_HSE06": "0.82 -0.33 -0.47", "quadrupole_coupling_eQVzz/h_MHz": {"HSE06": 2.29, "DD-PBE0": 2.32, "r²SCAN": 2.17, "PBEsol": 2.17}, "η_in_HSE06": 0.3}], "agreement_between_methods": {"about": "Each is against HSE06. The overlap is 1 − Σ|s − s′|/Σ(|s| + |s′|) over all atoms, and is 1 where their spins are the same. The counts and the mean are over the shells above that have a principal value of 5 MHz or more in HSE06, and the mean is of the changes' sizes, in the principal value whose axis lies nearest to that of HSE06's largest.", "DD-PBE0": {"overlap_of_the_atoms'_spins": 1.0, "shells_with_the_same_sign_of_a": "2 of 2", "same_strongest_shell": true, "mean_change_in_the_largest_principal_value_percent": 7}, "r²SCAN": {"overlap_of_the_atoms'_spins": 0.99, "shells_with_the_same_sign_of_a": "2 of 2", "same_strongest_shell": true, "mean_change_in_the_largest_principal_value_percent": 16}, "PBEsol": {"overlap_of_the_atoms'_spins": 0.97, "shells_with_the_same_sign_of_a": "2 of 2", "same_strongest_shell": true, "mean_change_in_the_largest_principal_value_percent": 37}}, "host_crystal": {"space_group": "R-3c", "primitive_cell_Å": ["-4.7596 0.0000 0.0000", "2.3798 -4.1219 0.0000", "-2.3798 1.3740 4.3321"], "supercell_matrix": [[-2, -3, -1], [0, 2, -1], [3, 0, -1]], "nearest_image_Å": 12.7}, "run_times": ["a rough start in PBEsol or PBEsol+U, an HSE06 relaxation, and the couplings in HSE06 and then in the three other methods, in VASP (190 atoms): 2,376 s on 16 vCPUs (Intel Xeon)."]}